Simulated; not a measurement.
{"formula": "Hg2PCl2", "space_group": "C2/m", "property": "band gap", "method": {"name": "HSE06, without phonons or spin–orbit coupling, but for the values that name the coupling", "program": "dft", "known_error": "In our tests on 150 semiconductors to which it gave 1 to 4 eV, HSE06 missed the measured gap by 0.3 eV on average, and was up to about 1 eV too narrow in ionic ones."}, "notes": ["HSE06's band edges were sought on its k-mesh, at points where the ground state's bands lie at or near their edges, and where its own levels pointed to a narrower gap. So a place that symmetry doesn't fix is usually taken from those bands, and is only rough.", "The change that spin–orbit coupling makes to the gap is from HSE06 made self-consistent with it.", "Coordinates of k are in the reciprocal axes of the conventional cell."], "structure": {"cell": {"a": 8.66, "b": 7.97, "c": 7.685, "beta": 117.33}, "sites": [["Hg", "4e", 0.25, 0.25, 0], ["Hg", "4i", 0.2164, 0, 0.4281], ["P", "4i", 0.141, 0, 0.0858], ["Cl", "4h", 0, 0.2243, 0.5], ["Cl", "4i", 0.3946, 0, 0.7807]], "relaxed_in": "r²SCAN+rVV10", "starting_structure": "a calculated one from the Materials Project"}, "values": {"band_gap_eV": 2.56, "gap_type": "indirect", "valence_top_at": "zone-boundary point k = (1, 0, −0.5)", "conduction_bottom_at": "near k = (0.37, 0.02, −0.03)", "least_direct_gap_eV": 3.22, "least_direct_gap_at": "near k = (0.47, 0, −0.04)", "band_gap_with_spin_orbit_eV": 2.53, "least_direct_gap_with_spin_orbit_eV": 3.2}, "ground_state": {"method": "r²SCAN+rVV10", "program": "dft", "energy_above_hull_meV_per_atom": 0, "band_gap_eV": 1.93, "band_gap_with_spin_orbit_eV": 1.89, "magnetic_order": "none"}, "run_times": {"this_property": ["HSE06 single point with band energies, 2 runs (10 atoms): 16 s (18 k-points, bands at 4 k-points) and 27 s (45 k-points, bands at 7 k-points) on 16 vCPUs (AMD EPYC).", "HSE06+SOC single point with band energies (10 atoms, 18 k-points, bands at 4 k-points): 1.9 min on 16 vCPUs (AMD EPYC).", "Together these used 41 vCPU-minutes."]}}